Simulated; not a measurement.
{"formula": "Sc2Cu2Zn15", "space_group": "R-3m", "property": "optical response and colour of a metal", "method": {"name": "r²SCAN", "program": "dft", "known_error": "In our tests on 21 metals, its reflectance near 633 nm missed the measured one by 4 percentage points in the median, but by 19 to 28 in copper, TiN and AuAl₂, and in an earlier test by 38 in VN."}, "notes": ["The spectrum is that of independent particles, without local fields or spin–orbit coupling. The free electrons' damping isn't calculated, but taken as 0.1 eV. The transitions between bands are smeared by 0.1 eV, and their lifetimes, which would smooth peaks and dips, are left out.", "A reflectance is a flat surface's at normal incidence, and the colour is that of its mirror reflection in daylight. They and ε are means over polarisations. The film is free-standing and has that mean ε, and the sunlight is AM1.5G. The sphere is far smaller than the wavelength, and a value for a range is a mean over photon energy. The dip is the lowest clear local minimum from 390 to 750 nm, and its place is only rough.", "The lowest plasmon is taken as the first energy at which ε₁ rises through zero with an ε₂ under 2, or under 5 if that zero is sharp. The strongest peak of energy loss can lie far higher. Over 8 eV ε₁ often grazes zero, so the plasmon can be many eV wide, and another zero could have counted. Its energy hasn't been tested against measurement."], "structure": {"cell": {"a": 8.668, "c": 12.803}, "sites": [["Sc", "6c", 0, 0, 0.3323], ["Cu", "6c", 0, 0, 0.1008], ["Zn", "9d", 0.5, 0, 0.5], ["Zn", "18f", 0.2955, 0, 0], ["Zn", "18h", 0.1631, 0.8369, 0.4842]], "relaxed_in": "r²SCAN", "starting_structure": "a calculated one from the Alexandria database"}, "values": {"unscreened_plasma_energy_of_free_electrons_eV": 4.13, "least_unscreened_plasma_energy_over_polarisations_eV": 3.88, "polarisation_of_plasmon_and_onset": "along c", "lowest_plasmon_eV": 12.87, "interband_onset_eV": null, "reflectance_percent": {"450 nm": 55, "550 nm": 51, "633 nm": 53, "650 nm": 54}, "permittivity_at_633_nm": {"ε1": -1.3, "ε2": 18}, "dip_in_reflectance": {"wavelength_nm": 560, "reflectance_percent": 51}, "interband_ε2": {"0.5 eV": 142, "0.75 eV": 63, "1 eV": 34, "1.25 eV": 25, "1.5 eV": 20, "2 eV": 18, "3 eV": 23, "5 eV": 5.9}, "plasmonic_quality_−ε1/ε2_at_633_nm": 0.07, "colour_CIELAB": {"L*": 77, "a*": 2, "b*": -3, "C*": 4}, "sunlight_absorbed_by_an_opaque_piece_percent": 36, "daylight_through_a_10_nm_film_percent": 24, "width_of_hyperbolic_range_eV": 0.0, "absorption_of_a_small_sphere_in_water_um2_per_um3": {"400 to 700 nm": 12, "700 to 1350 nm": 5.2}, "mean_interband_ε2_from_800_to_2500_nm": 47}, "ground_state": {"method": "r²SCAN", "program": "dft", "energy_above_hull_meV_per_atom": 21, "magnetic_order": "none"}, "notes_on_the_results": {"notes": ["The free electrons' plasma energy is 4.13 eV (3.9 across c and 4.6 along c). The plasmon is given for light polarised along c, where the crystal conducts best. That polarisation's ε₁ first rises through zero at 2.03 eV, but with an ε₂ of 16 that is too damped to count as a plasmon. The lowest zero that is sharp, or has little loss, is the plasmon at 12.87 eV.", "Up to 8 eV, the mean ε₂ of the transitions between bands has a local peak of 23 at 2.9 eV. For light polarised along c, the ε₂ of the transitions between bands is already over 1 at 0.3 eV, the lowest energy that is looked at, so no onset is given. A clear window, in which it stays under 1 just above the plasmon, is looked for only where the plasmon lies under 5 eV.", "At 633 nm, depending on the polarisation, it reflects 54% across c and 52% along c, a contrast of 2 points.", "The absorption of a small sphere of it in water has no strong, clear peak between 0.5 and 5 eV, but rises to 65 μm² per μm³ by 5 eV. The sphere's plasmon needs ε₁ near −3.5 and a small ε₂.", "From 2.68 eV to 2.88 eV, ε₁ is negative for one polarisation and positive for another, and that is the widest of several such stretches. But to count as hyperbolic it has to be larger in size than ε₂ in both, and no such range is 0.05 eV wide. Within that stretch it comes nearest at 2.78 eV, where ε is 2.2 + 22i across c and −2.6 + 25i along c."]}, "run_times": {"this_property": ["r²SCAN single point with independent-particle optics (19 atoms, 200 k-points, 216 bands, k·p interpolation between the k-points): 4.0 min on 4 vCPUs (Intel Xeon)."]}}